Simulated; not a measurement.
{"formula": "TaIrCu", "space_group": "Imm2", "property": "orbital make-up of the electronic states", "method": {"name": "r²SCAN, with Löwdin's projections of the states", "program": "our DFT code", "known_error": "In our tests on 61 crystals, our DFT code and VASP agreed within 0.05 eV on a centre and 1 point on a share nine times in ten, but another choice of orbitals often changes a share by 10 to 60% of itself, and typically moves a centre by 0.1 eV, or by 0.3 for an early metal's d and 0.7 for a metal's p."}, "notes": ["Our DFT code projects the states on free atoms' orbitals, made orthogonal by Löwdin's method, and our own script averages over energy, so counts and shares are approximate.", "A shell's centre is the mean energy of the middle 80% of its filled states, over all its element's atoms, and its marks are the means around their 10% and 90% points. Its count includes its share of the bonds, so a formally empty shell has one too.", "Energies are from the Fermi level, and states are counted down to −12 eV, or −17 for Ta 5d. A shell may have gaps between its marks, so its centre is a mean and needn't be a level. Weight in a distant band can pull a mark far out, and the centre too.", "Densities of states are of both spins, and are converged to about 5%, except beside narrow peaks and in dips. Those at the Fermi level are averaged over about 0.1 eV, so beside a steep edge they take in its tail.", "The rest of the states lies in shells that aren't named, such as most elements' outer s, or in no orbital, as between the atoms. Most metals' empty p shells aren't projected on, so their neighbours' counts and shares take in part of that weight.", "These states are calculated without spin–orbit coupling, which would split Ir 5d and Ta 5d."], "structure": {"cell": {"a": 2.856, "b": 3.737, "c": 8.172}, "sites": [["Ta", "2a", 0, 0, 0], ["Ir", "2a", 0, 0, 0.3317], ["Cu", "2a", 0, 0, 0.6701]], "relaxed_in": "r²SCAN", "starting_structure": "a calculated one from the Alexandria database"}, "values": {"filled_shells": {"Ta 5d": {"electrons_per_atom": 4.0, "centre_eV": -3.12, "lower_mark_eV": -5.8, "upper_mark_eV": -0.5}, "Ir 5d": {"electrons_per_atom": 8.0, "centre_eV": -3.37, "lower_mark_eV": -5.6, "upper_mark_eV": -1.3}, "Cu 3d": {"electrons_per_atom": 9.6, "centre_eV": -3.43, "lower_mark_eV": -4.9, "upper_mark_eV": -2.0}}, "states_at_the_fermi_level_per_eV_per_atom": 0.5, "mean_states_per_eV_per_atom_in_ranges_from_the_fermi_level": {"−1.5 to 0 eV": 0.65, "−0.3 to 0 eV": 0.52, "0 to 0.3 eV": 0.47, "0 to 1.5 eV": 0.49}, "shares_at_the_fermi_level_percent": {"Ta 5d": 52, "Ir 5d": 26, "Cu 3d": 6, "the rest": 15}, "states_at_the_fermi_level_per_eV_per_atom_of_its_element": {"Ta 5d": 0.78, "Ir 5d": 0.39, "Cu 3d": 0.094}}, "ground_state": {"method": "r²SCAN", "program": "our DFT code", "energy_above_hull_meV_per_atom": 46, "magnetic_order": "none"}, "notes_on_the_results": {"notes": ["Within 1.5 eV of the Fermi level the density of states, per eV and atom and averaged over about 0.1 eV, is highest (1.35) at −1.30 eV. Within 1.5 eV of the Fermi level it is lowest (0.39) at +1.40 eV."]}, "run_times": {"this_property": ["Our DFT code, r²SCAN single point with density of states (3 atoms, 13×13×13 k-mesh, 24×24×24 k-mesh for the density of states): 27 s on 16 vCPUs (AMD EPYC)."]}}